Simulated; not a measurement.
{"formula": "SrCuPuS4", "space_group": "P2_1/m", "property": "relaxed structure and formation energy", "method": {"name": "r²SCAN", "program": "dft", "known_error": "On compounds of Pa to Cm in our tests, with or without rVV10, it missed over 50 measured formation enthalpies by 0.07 to 0.08 eV per atom and 147 volumes by 2.2% on average."}, "notes": ["A learned potential took the relaxation's first steps, and DFT finished it. No distortion of lower symmetry was looked for, except any that an order of spins or orbitals brings, so the crystal may be unstable against one.", "The values with spin–orbit coupling rest on a further run, with no atom moved and the spins started along c. All the others leave it out. With Pa to Cm we haven't tested the coupling's effect on the formation energy against measurement, and it can differ much between functionals and between programs.", "The hull is built from a list of measured and predicted phases of these elements, in the same method. Most of those were relaxed by a learned potential and then loosely by DFT, which in a few left the potential's cell as it was.", "In our tests the cohesive energies of 22 transition metals missed by 0.4 eV per atom on average, and a compound carries its elements' errors in proportion.", "In our tests the cohesive energies of Th to Cm missed by up to 1 eV per atom.", "The density takes Pu's mass number as 244.", "The states at the Fermi level are averaged over about 0.1 eV.", "A label such as S1 counts that element's sites, in the structure's order.", "Our list of phases has no other structure of this formula, so none was compared.", "A partly filled 5f shell has several states in r²SCAN, and a calculation can end in one that is up to 0.1 eV per atom above the lowest, with another gap and another ranking of the magnetic orders.", "The moments on plutonium are the spins alone, without the orbital moment, which opposes the spin and is usually as large or larger. The real moments on plutonium, and their order, may be quite different, or they may vanish. With five 5f electrons plutonium's real moment is about 1 μB at most, and with six it is zero, so a larger spin here doesn't mean a larger real moment.", "Plutonium has no stable isotope, so this crystal is radioactive.", "r²SCAN puts the filled 5f levels of plutonium too high and the empty ones too low, which can close a gap, and then makes its magnetic order unreliable.", "r²SCAN can give a metal moments that are too large, or that the real one lacks, and can choose the wrong order."], "caution": "Some of these results are doubtful; see the notes after them.", "structure": {"cell": {"a": 6.725, "b": 5.574, "c": 8.357, "beta": 107.51}, "sites": [["Sr", "2e", 0.2305, 0.25, 0.4362], ["Cu", "2e", 0.7455, 0.25, 0.8136], ["Pu", "2e", 0.2345, 0.25, 0.935], ["S", "2e", 0.9231, 0.25, 0.0891], ["S", "2e", 0.9359, 0.25, 0.6338], ["S", "4f", 0.4838, 0.5173, 0.7688]], "relaxed_in": "r²SCAN", "before_relaxation": {"source": "a calculated one from the Alexandria database", "space_group": "P2_1/m", "cell": {"a": 6.766, "b": 5.528, "c": 8.36, "beta": 107.28}, "sites": [["Sr", "2e", 0.2304, 0.25, 0.4367], ["Cu", "2e", 0.7438, 0.25, 0.8125], ["Pu", "2e", 0.2346, 0.25, 0.9377], ["S", "2e", 0.9223, 0.25, 0.0871], ["S", "2e", 0.9388, 0.25, 0.6359], ["S", "4f", 0.4799, 0.518, 0.771]]}}, "values": {"formation_energy_eV_per_atom": -1.545, "energy_above_hull_meV_per_atom": 40, "cohesive_energy_eV_per_atom": 4.51, "band_gap_eV": 0.0, "states_at_fermi_level_per_eV_per_atom": 0.34, "unenhanced_sommerfeld_coefficient_mJ_per_K2_per_mol_of_atoms": 0.81, "density_g_per_cm3": 5.82, "volume_Å3_per_atom": 21.34, "magnetic_order": "ferromagnetic", "kind_of_order_is_decided_in_this_method": false, "net_moment_μB_per_formula_unit": 4.2, "formation_energy_with_spin_orbit_eV_per_atom": -1.551, "band_gap_with_spin_orbit_eV": 0.0, "states_at_fermi_level_with_spin_orbit_per_eV_per_atom": 0.29, "dimensions_of_bonding": 3, "is_polar": false, "nearest_neighbours_Å": {"Cu–S": 2.25, "Pu–S": 2.71, "Sr–S": 2.94}, "neighbours": {"Sr": "8 S at 2.94 to 3.21 Å", "Cu": "4 S at 2.25 Å and 1 Pu at 3.14 Å [CuS₄, with angles of 83, 109, 117 and 118°]", "Pu": "8 S at 2.71 to 2.97 Å and 1 Cu at 3.14 Å", "S1": "1 Cu at 2.25 Å, 3 Pu (1 at 2.77 and 2 at 2.97 Å) and 1 Sr at 3.01 Å", "S2": "1 Cu at 2.25 Å, 1 Pu at 2.71 Å and 3 Sr (1 at 2.94 and 2 at 2.99 Å)", "S3": "1 Cu at 2.25 Å, 1 S at 2.59 Å, 2 Pu at 2.89 and 2.93 Å and 2 Sr at 3.16 and 3.21 Å"}, "shortest_distances_of_other_pairs_Å": {"Sr–Cu": 3.52}, "lowest_mixture_of_other_formulas": [{"formula": "Sr2Cu2PuS5", "space_group": "C2/m", "share_of_atoms": 0.714, "formation_energy_eV_per_atom": -1.662, "structure_is_by_analogy": true}, {"formula": "PuS3", "space_group": "P2_1/m", "share_of_atoms": 0.286, "formation_energy_eV_per_atom": -1.395, "structure_is_by_analogy": true}], "energy_above_that_mixture_meV_per_atom": 40}, "notes_on_the_results": {"notes": ["Through its 8 S, Sr shares faces with 2 Pu, edges with 4 Sr, 3 Cu and 2 Pu, and corners with 2 Sr, 2 Cu and 4 Pu. Through its 4 S, Cu shares edges with 3 Sr and 4 Pu, and corners with 2 Sr. Through its 8 S, Pu shares faces with 2 Sr, edges with 2 Sr, 4 Cu and 4 Pu, and corners with 4 Sr and 2 Pu.", "The formation energy is relative to fcc Sr (ferromagnetic in r²SCAN, unlike the real metal; the moments lower that metal by about 8 meV per Sr atom), fcc Cu, distorted δ-Pu (not its usual form, antiferromagnetic in r²SCAN, unlike the real metal) and orthorhombic S₈.", "The magnetic order is undecided, since an order that lay near or below parallel spins in rougher runs has no final run on this structure.", "A distortion to a lower symmetry strains the crystal by up to 0.6% and shifts atoms by up to 0.07 Å, which is averaged out in the structure that is given. Before that averaging, Pu has 8 S at 2.71 to 3.02 Å."]}, "run_times": {"relaxation_and_ground_state": ["The learned potential PET-OMat, first guess at the structure, which DFT may not use (14 atoms): 9 s on 4 vCPUs (AMD EPYC).", "r²SCAN single point (14 atoms, 36 k-points, spin-polarised): 3.8 min on 4 vCPUs (Intel Xeon).", "r²SCAN single point, 20 runs (spin-polarised): from 56 s (14 atoms, 150 k-points, light settings) to 14 min (28 atoms, 75 k-points, light settings) on 16 vCPUs (Intel Xeon), summing to 79 min.", "r²SCAN relaxation, 5 runs (spin-polarised): from 12 min (14 atoms, 300 k-points, 7 steps) to 29 min (28 atoms, 80 k-points, 11 steps) on 16 vCPUs (Intel Xeon), summing to 1.7 h.", "r²SCAN relaxation (28 atoms, 75 k-points, spin-polarised, 10 steps): 42 min on 32 vCPUs (Intel Xeon).", "r²SCAN relaxation, with its SCF unconverged (28 atoms, 75 k-points, spin-polarised): 2.8 min on 16 vCPUs (AMD EPYC).", "r²SCAN single point with band energies, 2 runs (14 atoms, 300 k-points, bands at 427 k-points, spin-polarised): 6.5 to 8.8 min each on 16 vCPUs (Intel Xeon).", "r²SCAN single point with density of states (14 atoms, 72 k-points, 576-point k-mesh for the density of states, spin-polarised): 5.3 min on 16 vCPUs (Intel Xeon).", "r²SCAN+SOC single point with density of states (14 atoms, 72 k-points, 576-point k-mesh for the density of states): 15 min on 16 vCPUs (Intel Xeon).", "Together these used 81 vCPU-hours."]}}